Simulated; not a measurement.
{"formula": "CrNb2O6", "space_group": "P4_2/mnm", "property": "effective masses", "method": {"name": "r²SCAN+U without spin–orbit coupling or phonons, as the bare bands' conductivity masses, averaged over each edge's carriers at 300 K", "program": "The DFT code and BoltzTraP2 26.3.1", "known_error": "We have no test on magnets, whose masses depend strongly on the functional and the U."}, "notes": ["A carrier's mass is the harmonic mean over directions.", "The distance to the next band is the least at one k-point, among the states within 0.1 eV of the edge.", "The moments are held in their order, which a real crystal may have lost at 300 K. Another order, even of nearly the same energy, can halve or double a heavy mass.", "Values are capped at 50 mₑ. A heavier mass is only rough, and the interpolation's noise can make it far too light.", "These masses can depend strongly on the U, and with the same U two codes differed by a quarter in one of our tests. Real carriers in such a crystal may hop as small polarons, which are left out.", "The remaining notes are on the crystal's structure and ground state.", "In our tests on oxides, the gap in r²SCAN with a U missed measured ones by 0.5 eV on average, and was about as often too wide as too narrow.", "r²SCAN+U can choose the wrong magnetic order, or give one to a crystal that really has none."], "caution": "Some of these results are doubtful; see the notes after them.", "values": {"electron_mass_mₑ": 1.8, "electron_masses_by_direction_mₑ": {"in the ab plane": 1.3, "along c": 13}, "electron_density_of_states_mass_mₑ": 4.0, "effective_density_of_conduction_states_at_300_K_per_cm3": 2e+20, "distance_to_the_next_conduction_band_of_its_spin_eV": 0.12, "hole_mass_mₑ": 1.7, "hole_masses_by_direction_mₑ": {"in the ab plane": 1.2, "along c": "over 50"}, "hole_density_of_states_mass_mₑ": 11, "effective_density_of_valence_states_at_300_K_per_cm3": 9.6e+20, "distance_to_the_next_valence_band_of_its_spin_eV": 0.0}, "structure": {"cell": {"a": 4.702, "c": 9.088}, "sites": [["Cr", "2a", 0, 0, 0], ["Nb", "4e", 0, 0, 0.3388], ["O", "4f", 0.2943, 0.2943, 0], ["O", "8j", 0.3014, 0.3014, 0.3341]], "relaxed_in": "r²SCAN+U (U = 1 eV on Cr)", "starting_structure": "a calculated one from the Open Quantum Materials Database"}, "ground_state": {"method": "r²SCAN+U", "program": "dft", "energy_above_hull_meV_per_atom": 4, "magnetic_order": "antiferromagnetic"}, "notes_on_the_results": {"notes": ["Holes: 1.16 mₑ in the ab plane and 1500 along c, with a harmonic mean of 1.74. Their density-of-states mass, with all bands and valleys, is 11.3 mₑ. At the edge's own wavevector, the next band of its spin lies 0.07 eV lower. Among the states within 0.1 eV of the edge, that vertical distance falls to zero.", "The gap of these bands, 0.24 eV, is well under HSE06's, 1.02, but HSE06 can overstate the gaps of such compounds, so either may be the nearer.", "The real crystal may be a metal, without these band edges.", "The magnetic cell is twice as large as the crystal's primitive cell. That folds the bands, so the next band can be the same one, brought from another wavevector."]}, "run_times": {"this_property": ["r²SCAN+U single point with band energies, 7 runs (36 atoms, 256 k-points, spin-polarised): from 44 s (bands at 1 k-point) to 5.5 min (bands at 320 k-points) on 16 vCPUs (AMD EPYC), summing to 21 min.", "BoltzTraP2, band interpolation and Boltzmann transport (36 atoms, 14 bands, 555 irreducible k-points): 53 s on 4 vCPUs (AMD EPYC).", "Together these used 5.7 vCPU-hours."]}}